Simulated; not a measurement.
{"film": "amorphous Ga–Zn oxide (Ga:Zn = 1:1)", "defect": "a doubly ionised oxygen vacancy", "series": "Oxygen vacancies in whole cells of amorphous In–Ga–Zn oxides, from film to film", "method": "Plane-wave PAW DFT in our DFT code, at the one k-point (¼, ¼, ¼) and at the film's own fixed lattice. r²SCAN found the structures, with the middle of a smooth cutoff at 330 eV in the searches and then at 540 eV. HSE06, DD-PBE0 and HISS are single points at those structures, at 510 eV. DD-PBE0 has 1/ε∞ = 0.306 of exact exchange, by the film's calculated ε∞, and HISS is a double range-separated hybrid. An even number of electrons was relaxed without spin, and then tested for a lower magnetic state in r²SCAN, but not in the hybrids. \"HSE06, relaxed\" has each structure converged again in HSE06. The search alone was at the k-point (½, ½, ½). A site is named by the metals about its O in the perfect film. A vacancy's site is the O's place that is left over when all O are matched to those by the least movement. The vacancy was relaxed at every O, and again with each near O halfway into it. Further starts came from a learned potential, which relaxed nine hard shakes at every O, and annealed the 16 lowest sites for 16 ps at up to 900 K. The neutral vacancy was relaxed at every O and about the lowest ionised forms, with metals drawn together, but had no anneal of its own, which may raise the level. A neutral form counts only if it keeps its electrons, though one that gives them to the conduction band may lie lower. A minimum or a hop wasn't kept if its atoms that move over 0.5 Å (16 or more, for a neutral form) form a chain across the cell, and so join their own images. A glass can relax for good when it's disturbed. So at low or limiting minima the defect was undone and the film relaxed, and any gain of over 0.05 eV was added back there, and at each minimum that is nearer to that film than to the first. That test can miss a gain, so a low site may still owe some of its depth to one. It can also find a gain that a form hadn't taken, which puts that form too high. A vacancy's O was put back in its own place and in other holes, 24 of them for the lowest sites. A minimum's chain across the cell was counted from the first film. But once the search had ended, up to two refused minima of charge +2 were tested further, if they lay over 0.05 eV under the lowest and had no chain as counted from a film that had relaxed for good. Each was kept if it stayed that low after more tests for a gain, and also after allowing for its change against plain vacancies in a cell four times as large. A gain that those tests found was also added back at any kept minimum that is nearer to its film than to every earlier one. The table's energies are r²SCAN single points at 540 eV on the search's structures. An O's lowest minimum may also be one that the search for hops came upon, and the low sites were searched hardest. The cell's lowest were relaxed again at 540 eV. A linear fit of ours, of the hybrids' energies to interatomic distances, then picked any further minima of charge +2 that a hybrid might put under the lowest, and up to three of those were converged too. One was passed over if it lay in another relaxed film, or if its own or a neighbour's undoing showed a gain in r²SCAN, or by that fit one of over half its depth in a hybrid. No value is the fit's. A formation energy has the Fermi level at the same method's conduction edge, with the atoms at rest, counts O from ½O₂ and H from ½H₂, and has Kumagai and Oba's correction for a charge's images, as the mean over the cell's converged structures at that charge. The level is the Fermi level at which the lowest forms that were found at the two charges tie, wherever they lie in the cell. It's counted from that edge, so one in the gap is negative. Lengths, charges and harmonic wavenumbers are r²SCAN's. In, Ga and Zn count as bonded to O within 2.65, 2.35 and 2.5 Å, and to H within 2.45, 2.2 and 2.25. A bond to O is broken or made if it passes that by 0.15 Å on both sides.", "film's_making": "The film is modelled by 8 cubic, periodic and stoichiometric cells of 162 atoms, with no surface and no hydrogen of their own. A learned potential cooled each from a melt, at 10 K/ps from 1,900 to 700 K, at no pressure. r²SCAN relaxed the cells to zero pressure, though a cube keeps a shear stress of about 1 GPa, and aged them: it put a vacancy (neutral, and +2) or a proton at each O, or a hydride beside each metal atom, relaxed, undid that and relaxed again, and kept any form that was over 0.04 eV lower with no O–O or metal–metal bond. A wider search can still find lower ones. A sputtered or ALD film isn't made so, and its structure may differ.", "known_errors": "In six cells of different compositions, r²SCAN's search for the ionised vacancy went on with more starts at every O, about 65% more hops and a longer anneal at 1,000 K, which lowered the lowest site in two, by 0.05 and 0.15 eV (2 and 10% of the long-range barrier). None of those cells was of lowered density. A minimum that is nearer to several relaxed films than to the first takes the greatest of their gains, which may be too much. At the search's own sites every method takes r²SCAN's gain, which the lowest has in about a third of the cells. Some of a site's depth in a hybrid may be a gain of the film's that r²SCAN lacks. The remaining tests were of defects at single sites in such films. Forms in five compositions were relaxed again in cells eight times as large, in r²SCAN at the lower cutoff and with no new search. Some bare vacancies then gave their electrons to the band, and fell by 0.4 to 1.5 eV (30% of r²SCAN's gap or more), so the small cell can hold forms that a film wouldn't. They were all three neutral ones whose filled level lay within 0.3 eV of the conduction edge, three of 13 from there to 0.7, and seven of nine at +1 within 0.6, but none of 13 deeper forms. With electrons kept at the defect, 39 levels moved by 0.05 eV (root mean square; 4% of that gap), and 81 formation energies by 0.06, but 20 others, in which more than five atoms move over 0.5 Å, by 0.18 (15%). At the same structures, 16 r²SCAN levels differed in VASP by 0.04 eV, and 40 formation energies by 0.07 (root mean squares; 3 and 5% of the gap). From each method's conduction edge, 29 levels lay on average 0.57 eV higher in r²SCAN than in the RPA with G₀W₀'s edge, and 0.40 higher in HSE06 (19 and 14% of G₀W₀'s gap). DD-PBE0's and HISS's differed from the RPA's by 2 and 5% of it (root mean squares), though their gaps are 17% wider.", "lab_check": "We found no measured thermodynamic level or formation energy of this defect in an amorphous film, so those and their trends with composition are unchecked. In crystalline ZnO, each method makes the vacancy deep, with no stable +1 charge, as is observed. Its filled level's depth there was 32% (1.0 eV) less than its absorption peak's energy in HSE06, which misses our bar of 0.8 eV, and 9 to 11% less in DD-PBE0 and HISS. With no bar set, 53 neutral vacancies' filled levels in amorphous InGaZnO₄ were compared with the mean optical depths of states in two sorts of transistor, which were put down to vacancies only by comparison with DFT. On average HSE06's were 17 and 31% too shallow, DD-PBE0's 36 and 13% too deep, and HISS's within 15%. HSE06's gap of amorphous InGaZnO₄ is 21% under measured ones, and DD-PBE0's and HISS's are 8 to 9% over.", "cell": {"name": "cell 6", "atoms": "Ga36 Zn36 O90", "side_Å": 12.66, "film's_density_g/cm³": 5.17, "defects_per_cm³": "5e+20"}, "table_in_r²SCAN": {"columns": "the O that was taken out and its metals; after a plain relaxation, the O whose place is vacant, the furthest move of an atom in Å and the energy; and the energy of the lowest minimum that was found with the first O's place vacant. Energies are in eV, over the table's lowest.", "rows": ["72 GaZn3 72 1.2 1.40 1.27", "73 Ga2Zn 73 0.9 3.02 3.02", "74 Ga3 74 0.9 2.42 1.16", "75 GaZn2 75 0.8 1.86 1.86", "76 GaZn2 76 1.3 2.41 1.70", "77 GaZn2 77 1.2 1.52 1.52", "78 Ga3 78 0.7 2.89 2.46", "79 GaZn2 79 0.6 2.01 1.68", "80 Ga2Zn 80 1.1 1.69 1.36", "81 Ga2Zn 81 1.3 1.49 1.23", "82 GaZn2 82 1.1 2.07 1.76", "83 Ga2Zn 83 0.9 1.37 1.27", "84 Ga2Zn 84 0.9 0.90 0.69", "85 Ga2Zn 85 0.7 1.60 1.42", "86 Zn3 86 1.1 0.90 0.64", "87 GaZn2 87 1.3 2.23 2.23", "88 Ga2Zn 88 1.1 1.90 1.90", "89 Ga2Zn 129 2.9 0.00 3.07", "90 Ga2Zn2 90 1.4 2.58 2.58", "91 GaZn2 91 0.9 0.91 0.06", "92 GaZn2 92 0.8 2.18 1.88", "93 Ga2Zn 93 1.1 1.61 1.61", "94 GaZn3 94 0.8 0.65 0.65", "95 Ga2Zn 95 0.9 3.26 3.26", "96 Ga3 96 1.2 2.84 2.84", "97 GaZn2 97 1.4 2.32 2.32", "98 GaZn2 98 0.9 1.93 1.63", "99 Ga2Zn 99 1.5 2.12 2.12", "100 GaZn2 100 1.1 1.85 1.30", "101 Ga2Zn 79 3.2 2.01 2.31", "102 Ga2Zn 102 1.2 2.62 2.62", "103 Ga3 103 1.4 1.70 1.68", "104 Ga2Zn 129 1.5 0.00 1.04", "105 Ga2Zn 105 1.4 2.08 2.08", "106 Ga2Zn 106 1.0 2.42 2.42", "107 Ga2Zn 107 1.1 1.31 1.15", "108 GaZn2 108 0.7 1.68 1.68", "109 Ga3 109 0.9 4.17 4.17", "110 Ga3 110 0.8 1.48 1.48", "111 GaZn3 111 0.8 2.60 2.60", "112 Ga2Zn 112 1.2 1.94 1.85", "113 Ga2Zn 113 0.7 3.07 2.81", "114 GaZn3 114 0.9 2.32 2.32", "115 Ga2Zn2 137 3.1 1.42 none", "116 Ga2Zn 116 1.0 0.84 0.64", "117 GaZn3 117 1.1 1.89 1.83", "118 Ga2Zn 118 0.5 0.99 0.99", "119 Ga3 119 1.0 2.13 2.13", "120 GaZn2 120 1.0 1.44 0.79", "121 GaZn2 121 1.3 1.46 1.35", "122 GaZn2 122 0.7 3.06 2.56", "123 GaZn2 123 0.9 2.12 1.86", "124 Ga2Zn 124 0.8 3.35 2.01", "125 Ga2Zn 156 2.1 0.93 0.96", "126 GaZn2 126 1.3 2.17 1.80", "127 Zn4 147 2.0 0.39 1.28", "128 Ga2Zn2 128 0.6 2.94 2.42", "129 Ga2Zn 129 1.4 0.00 0.00", "130 Ga2Zn2 129 1.9 0.00 1.82", "131 GaZn3 131 1.1 2.15 1.96", "132 Ga2Zn2 132 1.4 1.52 1.36", "133 Ga3Zn 133 0.8 1.85 1.70", "134 GaZn2 134 1.1 1.35 0.78", "135 GaZn3 135 0.5 2.72 2.72", "136 Ga2Zn 136 1.1 2.92 2.86", "137 GaZn2 137 0.9 1.42 1.21", "138 GaZn3 138 1.0 1.94 1.80", "139 Ga2Zn 84 1.9 0.90 1.26", "140 Ga2Zn 140 1.0 2.77 2.77", "141 GaZn3 141 0.7 2.80 2.80", "142 GaZn2 142 1.2 1.88 1.88", "143 Ga2Zn 143 1.2 1.89 1.89", "144 Ga2Zn 144 0.6 1.36 1.32", "145 GaZn3 145 1.2 1.58 1.58", "146 GaZn3 146 0.9 2.44 2.44", "147 Ga2Zn 147 1.6 1.82 0.27", "148 Ga3 148 1.2 1.57 0.98", "149 Ga3Zn 149 0.8 1.39 0.81", "150 Ga2Zn 150 1.1 1.92 1.92", "151 GaZn3 151 1.4 1.92 1.82", "152 Ga2Zn 152 0.7 2.73 2.73", "153 GaZn2 153 1.1 2.41 2.41", "154 GaZn3 154 1.0 2.38 2.06", "155 Ga2Zn 155 0.9 3.34 3.34", "156 GaZn2 156 1.4 0.55 0.55", "157 Ga3 157 1.2 2.06 1.88", "158 Zn4 158 1.1 0.14 0.14", "159 Ga2Zn 159 0.9 1.85 1.78", "160 GaZn3 160 1.0 1.65 1.65", "161 GaZn3 161 0.7 2.44 2.44"], "after_a_plain_relaxation": {"mean_eV": 1.87, "standard_deviation_eV": 0.82, "mean_by_metals_eV": {"Ga2Zn2": "1.69 at 5 sites", "Ga2Zn": "1.82 at 34 sites", "GaZn2": "1.86 at 22 sites", "GaZn3": "2.06 at 15 sites", "Ga3": "2.36 at 9 sites"}}}, "cell's_gap_eV": {"r²SCAN": 1.76, "HSE06": 2.97, "DD-PBE0": 4.23, "HISS": 3.91, "HSE06, relaxed": 2.98}, "lowest_at_charge_+2": [{"site": "O 129 (Ga2Zn)", "its_metals_in_the_perfect_film_(and_how_many_O_each_has)": "Ga at 1.85 Å (4 O), Ga at 1.86 Å (4 O), Zn at 2.11 Å (4 O)", "film's_change": {"furthest_move": "O by 1.44 Å", "move_over_0.5_Å": "7 O and 1 Ga", "bonds_broken": "1 Ga–O and 2 Zn–O", "bonds_made": "3 Ga–O and 1 Zn–O"}, "atoms_within_3.5_Å_xyz": "O -0.21 0.92 -1.22; Ga 0.29 -0.85 -1.48; O 1.33 -1.35 0.12; Ga 0.07 1.94 0.38; O 1.01 0.84 1.58; Zn 0.34 -0.97 2.04; Ga 2.50 0.12 0.60; O -1.25 -1.84 -1.42; Ga -2.36 -1.35 -0.05; O -1.44 -1.71 1.62; O -2.80 0.48 -0.01; O 2.80 1.00 -0.92; O -1.28 2.38 1.57; Ga 0.37 2.34 -2.39; O 1.22 -0.94 -3.05; O 0.50 3.34 -0.75", "formation_energy_eV": {"r²SCAN": 3.06, "HSE06": 3.45, "DD-PBE0": 4.62, "HISS": 4.57, "HSE06, relaxed": 3.47}}, {"site": "O 129 (Ga2Zn)", "its_metals_in_the_perfect_film_(and_how_many_O_each_has)": "Ga at 1.85 Å (4 O), Ga at 1.86 Å (4 O), Zn at 2.11 Å (4 O)", "film's_change": {"furthest_move": "O by 1.42 Å", "move_over_0.5_Å": "8 O, 1 Ga and 2 Zn", "bonds_broken": "1 Ga–O and 3 Zn–O", "bonds_made": "2 Ga–O and 3 Zn–O"}, "atoms_within_3.5_Å_xyz": "O -0.25 0.91 -1.24; Ga 0.27 -0.86 -1.49; O 1.28 -1.36 0.11; Ga -0.07 1.93 0.38; O 0.91 0.85 1.56; Zn 0.33 -0.98 2.08; Ga 2.42 0.14 0.61; O -1.26 -1.84 -1.42; Ga -2.36 -1.34 -0.04; O -1.46 -1.70 1.63; O -2.85 0.49 0.01; O 2.82 0.96 -0.93; O -1.41 2.39 1.57; Ga 0.36 2.34 -2.37; O 1.23 -0.93 -3.05; O 0.44 3.32 -0.71", "formation_energy_eV": {"r²SCAN": 3.12, "HSE06": 3.52, "DD-PBE0": 4.71, "HISS": 4.72, "HSE06, relaxed": 3.54}}, {"site": "O 91 (GaZn2)", "its_metals_in_the_perfect_film_(and_how_many_O_each_has)": "Ga at 1.84 Å (4 O), Zn at 1.92 Å (4 O), Zn at 2.01 Å (4 O)", "film's_change": {"furthest_move": "Zn by 2.46 Å", "move_over_0.5_Å": "5 Zn, 8 O and 2 Ga", "bonds_broken": "2 Ga–O and 5 Zn–O", "bonds_made": "2 Ga–O and 7 Zn–O"}, "atoms_within_3.5_Å_xyz": "Ga -0.46 -0.64 -1.10; O 1.18 0.28 -1.05; O -1.73 -0.62 0.26; Zn 1.78 0.94 0.67; O 0.13 -2.39 -0.82; O 0.41 2.39 1.20; Zn -2.51 1.13 0.68; O -1.06 0.11 -2.70; O 2.50 -0.36 1.91; Ga 1.35 1.55 -2.42; Zn -0.51 3.21 -0.34; O -2.38 2.30 -0.88; O -0.03 2.69 -2.15", "formation_energy_eV": {"r²SCAN": 3.12, "HSE06": 3.56, "DD-PBE0": 4.72, "HISS": 4.73, "HSE06, relaxed": 3.58}}], "lowest_at_charge_0,_from_210_starts": [{"site": "O 94 (GaZn3)", "trapped_electrons": {"of_the_highest_filled_level": "Ga with 3 O has 23% (and gains 0.76 e), Zn with 4 O has 19% (and gains 0.40 e)", "closest_of_those_metals": "Ga–Zn at 2.42 Å, against 3.40 in the perfect film"}, "film's_change": {"furthest_move": "Ga by 0.54 Å", "move_over_0.5_Å": "1 Ga", "bonds_made": "1 Zn–O"}, "atoms_within_3.5_Å_xyz": "Ga -1.15 0.40 0.44; Zn 0.93 -0.78 0.82; Zn 0.92 1.08 -1.74; O 2.25 0.29 -0.50; Zn -0.53 -1.97 -1.31; O -0.26 -0.38 -2.55; O -2.27 1.05 -0.89; O -0.83 1.92 1.69; O 1.17 -2.43 -0.46; O -0.18 2.74 -1.00; O -2.34 -0.19 1.92; O -2.07 -2.22 -0.26; Zn 2.60 1.70 0.93; O 2.25 0.37 2.35; O 0.48 -2.30 2.39; Ga -0.07 3.31 0.75; Zn -2.29 0.12 -2.62", "formation_energy_eV": {"r²SCAN": 2.97, "HSE06": 2.77, "DD-PBE0": 2.9, "HISS": 3.21, "HSE06, relaxed": 2.77}}, {"site": "O 156 (GaZn2)", "trapped_electrons": {"of_the_highest_filled_level": "Ga with 3 O has 20% (and gains 0.74 e), Zn with 3 O has 17% (and gains 0.43 e)", "closest_of_those_metals": "Ga–Zn at 2.38 Å, against 3.04 in the perfect film"}, "film's_change": {"furthest_move": "Ga by 0.35 Å"}, "atoms_within_3.5_Å_xyz": "Ga -1.06 0.14 -1.09; Zn 1.26 0.58 -0.73; Zn -0.45 -2.13 0.74; O -1.82 -1.56 -0.77; O -0.70 -1.06 2.29; O -2.57 1.00 -0.18; O 1.91 2.18 0.30; O 2.93 -0.26 -0.15; Zn 0.48 0.31 2.92; O 1.34 -2.07 -1.82; O -0.36 2.12 2.20; Ga 0.44 3.08 0.71; Zn -2.22 1.82 1.53; O -1.48 0.86 -2.78; O 1.42 -2.86 1.17; Zn -0.39 2.41 -2.41; O 1.61 1.96 -2.34; Zn 2.82 -1.54 1.28", "formation_energy_eV": {"r²SCAN": 3.09, "HSE06": 2.93, "DD-PBE0": 3.05, "HISS": 3.36, "HSE06, relaxed": 2.93}}], "level_(+2/0)_from_the_conduction_edge_eV": {"r²SCAN": -0.05, "HSE06": -0.34, "DD-PBE0": -0.86, "HISS": -0.68, "HSE06, relaxed": -0.35}, "methods_agree_on_its_sign": true, "notes": ["The defect was undone at 24 minima of charge +2, and the film gained under 0.05 eV at each."], "run_times": ["rough r²SCAN relaxations of a search, in our DFT code, 93 runs (161 to 162 atoms): 56 to 1,798 s each on 4 vCPUs (AMD EPYC, Intel Xeon).", "relaxations with a learned potential, and not DFT, 2 runs (161 atoms): 62 to 72 s each on one shared H100.", "anneals by molecular dynamics, and relaxations with a learned potential, and not DFT, 2 runs (161 atoms): 288 to 395 s each on one shared H100.", "r²SCAN single points at the search's sites, with the search for lower states, in our DFT code, 6 runs (161 atoms): 58 to 112 s each on one H100.", "rough r²SCAN relaxations of a search, in our DFT code, 20 runs (161 atoms): 114 to 901 s each on 8 vCPUs (AMD EPYC, AMD EPYC 9755).", "rough r²SCAN relaxations of a search, in our DFT code, 7 runs (161 atoms): 24 to 56 s each on one H100.", "r²SCAN relaxation and single point, in our DFT code, 2 runs (161 atoms): 13 to 17 s each on one H100.", "single points in HSE06, DD-PBE0, HISS, with the search for lower states, in our DFT code, 10 runs (161 to 162 atoms): 35 to 62 s each on one H100.", "HSE06 relaxation and single point, in our DFT code, 8 runs (161 to 162 atoms): 19 to 24 s each on one H100.", "r²SCAN relaxation and single point, in our DFT code, 6 runs (161 to 162 atoms): 304 to 550 s each on 8 vCPUs (AMD EPYC 9755, Intel Xeon).", "single points in r²SCAN, HSE06, DD-PBE0, HISS, with the search for lower states, in our DFT code (162 atoms): 131 s on one H100.", "single points in HSE06, with the search for lower states, in our DFT code (162 atoms): 38 s on one H100.", "the whole cell's rough r²SCAN force constants, by finite differences, in our DFT code, 7 runs (161 atoms): 110 to 179 s each on one H100.", "r²SCAN saddle search and single point, in our DFT code, 2 runs (161 atoms): 370 to 393 s each on 8 vCPUs (AMD EPYC 9755).", "HSE06 saddle search and single point, in our DFT code (161 atoms): 32 s on one H100.", "the molecule O₂ in each method, in our DFT code (2 atoms): 79 s on one H200."]}